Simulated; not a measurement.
{"formula": "BaMn2Sb2", "space_group": "I4/mmm", "property": "relaxed structure and ground state", "method": {"name": "HSEsol", "program": "dft", "in_general": "The crystal is relaxed with density functional theory in a plane-wave PAW code, using HSEsol, a hybrid of PBEsol with a quarter of exact exchange at short range, with spin. DFT starts from a learned potential's guess (PET-MAD or PET-OMat) where that lies near the starting structure, and from the starting structure too where the guess goes far. A few collinear magnetic orders are tried wherever a moment survives, and the relaxation keeps the starting symmetry unless such an order lowers it. All this is at 0 K, for perfectly ordered crystals, without zero-point energy, spin–orbit coupling, a Hubbard U or long-range dispersion forces. Here r²SCAN relaxes each crystal first and searches its magnetic orders. HSEsol then relaxes it again on a coarser k-mesh, and its energy is corrected to the usual mesh by the change that r²SCAN shows between the two. In HSE06, where we tested it, that leaves an error of about 2 meV per atom in an insulator, and up to 20 in a metal. Where both functionals give a crystal no moments and a gap of over 0.15 eV, and r²SCAN shows that the coarser mesh displaces its structure, that is corrected in the same way.", "caveats": ["HSEsol keeps HSE06's screening length, which HSE06's authors chose partly by its agreement with 13 solids' measured band gaps, and this crystal may have been among them."]}, "values": {"volume_Å3_per_atom": 27.8, "density_g_per_cm3": 5.86, "formation_energy_eV_per_atom": -0.785, "band_gap_eV": 0.73, "least_direct_gap_eV": 0.99, "magnetic_order": "antiferromagnetic", "net_spin_moment_μB_per_formula_unit": 0.0, "largest_atomic_spin_moment_μB": 4.35}, "structure": {"cell": {"a": 4.411, "c": 14.285}, "sites": [["Ba", "2a", 0, 0, 0], ["Mn", "4d", 0, 0.5, 0.25], ["Sb", "4e", 0, 0, 0.3664]], "relaxed_in": "HSEsol", "starting_structure": "a calculated one from the Materials Project", "before_relaxation": {"space_group": "I4/mmm", "cell": {"a": 4.53, "c": 12.944}, "sites": [["Ba", "2a", 0, 0, 0], ["Mn", "4d", 0, 0.5, 0.25], ["Sb", "4e", 0, 0, 0.3638]]}}, "notes_on_the_results": {"notes": ["Relaxed BaMn₂Sb₂: space group I4/mmm, 5 atoms in the primitive cell, 27.80 Å³ per atom, 5.86 g/cm³", "Neighbours: Ba has 8 Sb at 3.66 Å. Mn has 4 Sb at 2.76 Å and 4 Mn at 3.12 Å. Sb has 4 Mn at 2.76 Å and 4 Ba at 3.66 Å. The shortest Sb–Sb distance is 3.82 Å.", "Formation energy: −0.785 eV per atom, from bcc Ba (space group Im-3m), antiferromagnetic δ-Mn (space group Im-3m, not its usual form) and rhombohedral Sb (space group R-3m).", "Magnetism: antiferromagnetic, with no net moment. Spins are opposed in all of the Mn–Mn pairs at 3.12 Å and in none at 4.41 Å. The spins form alternating (101) layers, 2.1 Å apart. The moments within atomic spheres, whose radii are about 0.4 of each atom's shortest bond and so grow with it, are Mn ±4.35 μB. r²SCAN searched the magnetic orders from 12 collinear starts, and its best with opposed spins was then relaxed in HSEsol, as were parallel spins. In HSEsol it lies 251 meV per Mn below them, give or take 50 on these k-meshes. So that difference isn't given as the energy between orders. In r²SCAN itself, the best order with opposed spins lies 307 meV per Mn below parallel spins. The parallel state has little or no gap there.", "r²SCAN had relaxed the crystal to 28.17 Å³ per atom.", "Band gap (HSEsol): 0.73 eV, indirect, from Γ to a point near k = (0, 0, 0.67). At their nearest, the two edges' k-points lie 0.29 Å⁻¹ apart. The least direct gap is 0.99 eV, at Γ. On this structure r²SCAN's gap is 0.47 eV, and its least direct gap is 0.72 eV. Here k is in the reciprocal axes of the conventional cell."]}, "run_times": {"this_calculation": ["r²SCAN single point, 22 runs (spin-polarised): from 6 s (5 atoms, 75 k-points) to 26 s (5 atoms, 800 k-points) on 4 vCPUs, summing to 4.3 min.", "r²SCAN single point (10 atoms, 144 k-points, spin-polarised, light settings): 5 s on 16 vCPUs (AMD EPYC).", "r²SCAN relaxation, 2 runs (5 atoms, spin-polarised): 26 s (147 k-points, 6 steps) and 28 s (256 k-points, 7 steps) on 4 vCPUs (Intel Xeon).", "r²SCAN relaxation (5 atoms, 288 k-points, spin-polarised, 4 steps): 9 s on 16 vCPUs (Intel Xeon).", "HSEsol single point, 5 runs (5 atoms, 75 k-points, spin-polarised): 36 to 96 s each on 16 vCPUs (AMD EPYC), summing to 4.6 min.", "HSEsol relaxation, 2 runs (5 atoms, 75 k-points, spin-polarised, 5 steps): 3.5 to 6.1 min each on 16 vCPUs.", "r²SCAN single point with band energies, 3 runs (5 atoms, 288 k-points, spin-polarised): from 13 s (bands at 10 k-points) to 30 s (bands at 87 k-points) on 4 vCPUs (Intel Xeon), summing to 58 s.", "HSEsol single point with band energies (5 atoms, 75 k-points, bands at 7 k-points, spin-polarised): 67 s on 16 vCPUs (AMD EPYC).", "Together these used 4.6 vCPU-hours."]}}